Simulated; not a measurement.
{"formula": "Sc2MgAl5", "space_group": "Amm2", "property": "optical response and colour of a metal", "method": {"name": "r²SCAN", "program": "dft", "known_error": "In our tests on 21 metals, its reflectance near 633 nm missed the measured one by 4 percentage points in the median, but by 19 to 28 in copper, TiN and AuAl₂, and in an earlier test by 38 in VN."}, "notes": ["The spectrum is that of independent particles, without local fields or spin–orbit coupling. The free electrons' damping isn't calculated, but taken as 0.1 eV. The transitions between bands are smeared by 0.1 eV, and their lifetimes, which would smooth peaks and dips, are left out.", "A reflectance is a flat surface's at normal incidence, and the colour is that of its mirror reflection in daylight. They and ε are means over polarisations. The film is free-standing and has that mean ε, and the sunlight is AM1.5G. The sphere is far smaller than the wavelength, and a value for a range is a mean over photon energy.", "The lowest plasmon is taken as the first energy at which ε₁ rises through zero with an ε₂ under 2, or under 5 if that zero is sharp. The strongest peak of energy loss can lie far higher. Over 8 eV ε₁ often grazes zero, so the plasmon can be many eV wide, and another zero could have counted. Its energy hasn't been tested against measurement."], "values": {"unscreened_plasma_energy_of_free_electrons_eV": 4.45, "least_unscreened_plasma_energy_over_polarisations_eV": 4.19, "polarisation_of_plasmon_and_onset": "none, as they are those of the mean ε", "lowest_plasmon_eV": 14.84, "interband_onset_eV": null, "reflectance_percent": {"450 nm": 58, "550 nm": 60, "633 nm": 60, "650 nm": 60}, "permittivity_at_633_nm": {"ε1": -0.39, "ε2": 29}, "interband_ε2": {"0.5 eV": 36, "0.75 eV": 50, "1 eV": 40, "1.25 eV": 30, "1.5 eV": 28, "2 eV": 28, "3 eV": 19, "5 eV": 10}, "plasmonic_quality_−ε1/ε2_at_633_nm": 0.01, "colour_CIELAB": {"L*": 82, "a*": -1, "b*": 1, "C*": 2}, "sunlight_absorbed_by_an_opaque_piece_percent": 39, "daylight_through_a_10_nm_film_percent": 16, "width_of_hyperbolic_range_eV": 0.0, "absorption_of_a_small_sphere_in_water_um2_per_um3": {"400 to 700 nm": 12, "700 to 1350 nm": 4.3}, "mean_interband_ε2_from_800_to_2500_nm": 37}, "structure": {"cell": {"a": 4.735, "b": 5.954, "c": 10.128}, "sites": [["Sc", "2a", 0, 0, 0], ["Sc", "2b", 0.5, 0, 0.326], ["Mg", "2a", 0, 0, 0.5004], ["Al", "2b", 0.5, 0, 0.825], ["Al", "4d", 0, 0.2359, 0.7454], ["Al", "4e", 0.5, 0.2393, 0.5846]], "relaxed_in": "r²SCAN", "starting_structure": "a calculated one from the Open Quantum Materials Database"}, "ground_state": {"method": "r²SCAN", "program": "dft", "energy_above_hull_meV_per_atom": 71, "magnetic_order": "none"}, "notes_on_the_results": {"notes": ["The free electrons' plasma energy is 4.45 eV (4.6 along a, 4.2 along b and 4.6 along c). The mean ε₁ first rises through zero at 0.65 eV, but with an ε₂ of 46 that is too damped to count as a plasmon. The lowest zero that is sharp, or has little loss, is the plasmon at 14.84 eV.", "Up to 8 eV, the mean ε₂ of the transitions between bands has a local peak of 52 at 0.8 eV. It is already over 1 at 0.3 eV, the lowest energy that is looked at, so no onset is given. A clear window, in which it stays under 1 just above the plasmon, is looked for only where the plasmon lies under 5 eV.", "At 633 nm, by axis, ε is −0.72 + 26i along a, −1.3 + 31i along b and 0.87 + 30i along c. Depending on the polarisation, it reflects 58% along a, 61% along b and 59% along c, a contrast of 3 points.", "The absorption of a small sphere of it in water has no strong, clear peak between 0.5 and 5 eV, but rises to 47 μm² per μm³ by 5 eV. The sphere's plasmon needs ε₁ near −3.5 and a small ε₂.", "From 0.58 eV to 1.45 eV, ε₁ is negative for one polarisation and positive for another, and that is the widest of several such stretches. But to count as hyperbolic it has to be larger in size than ε₂ in both, and no such range is 0.05 eV wide. Within that stretch it comes nearest at 0.64 eV, where ε is 14 + 56i along a, −11 + 41i along b and −8.0 + 39i along c."]}, "run_times": {"this_property": ["r²SCAN single point with independent-particle optics (8 atoms, 420 k-points, 210-point k-mesh for the optics, 78 bands, k·p interpolation between the k-points): 55 s on 4 vCPUs (AMD EPYC)."]}}